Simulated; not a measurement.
{"formula": "Li5TaO5", "space_group": "C2/c", "property": "lattice thermal conductivity", "of": {"temperature_K": 600}, "method": {"name": "the phonons' Boltzmann equation with three-phonon, four-phonon and isotope scattering, and wave-like tunnelling between branches, on forces from r²SCAN", "program": "The DFT code, phono3py 4.13 and FourPhonon 1.3, with our own scripts for the force constants", "known_error": "In our tests near 300 K, some in PBEsol, crystals that were too anharmonic for this method or had imaginary modes came out at 0.3 to 4 times the measured value."}, "notes": ["The crystal is taken as perfectly ordered, and any mixing of its elements on one kind of site, as in a solid solution, would usually lower the conductivity, and greatly if their masses differ widely.", "An element's sites are numbered in the order in which the structure lists them.", "Wavevectors q are in the reciprocal axes of the conventional cell.", "The values leave out spin–orbit coupling.", "The remaining notes are on the crystal's structure and ground state.", "In a wide-gap oxide of Ti, V, Nb, Ta, Mo or W, the gap in r²SCAN is typically 0 to 15% below the measured edge of absorption, by our tests."], "caution": "Some of these results are doubtful; see the notes after them.", "values": {"conductivity_W_per_m_K": null}, "structure": {"cell": {"a": 5.664, "b": 9.209, "c": 8.971, "beta": 104.5}, "sites": [["Li", "4e", 0, 0.1703, 0.25], ["Li", "8f", 0.1243, 0.3256, 0.0601], ["Li", "8f", 0.1583, 0.1148, 0.5415], ["Ta", "4e", 0, 0.5875, 0.25], ["O", "4e", 0, 0.3855, 0.25], ["O", "8f", 0.1586, 0.3312, 0.6061], ["O", "8f", 0.1871, 0.1127, 0.0883]], "relaxed_in": "r²SCAN", "starting_structure": "a calculated one from the Materials Project"}, "ground_state": {"method": "r²SCAN", "program": "dft", "energy_above_hull_meV_per_atom": 42, "magnetic_order": "none"}, "notes_on_the_results": {"notes": ["The conductivity isn't settled, since at 600 K the calculated widths of its phonons are on average 11.6% of their frequencies, and we trust this perturbation theory only up to 8%. The fitted force constants give no imaginary phonon.", "The solution itself came to 2.11 W/(m K), as a mean over directions. That and the figures below may be far off, and count as no values. In our tests, crystals that were too anharmonic mostly came out at 0.4 to 0.9 times their measured conductivities, but CuI at 4 times. The force constants were fitted to the forces in 70 randomly displaced supercells, with Born charges found by perturbation theory with r²SCAN.", "By direction, the solution came to 2.13 W/(m K) along a, 2.06 along b and 2.07 along c, and its principal values are 2.01, 2.06 and 2.25. The lowest lies 30° from c.", "The heat capacity is 3.69 MJ/(m³ K). In displacements as large as classical thermal motion's, the cubic forces are 26% of the harmonic ones. The strongest bonds set that figure, which says little of a loosely held atom. Over all the modes, most of which carry little heat, the phonons' widths are on average 11.6% of their frequencies. Four-phonon collisions make 15% of the scattering of those that carry the heat.", "Half of the heat is carried by phonons below 61 cm⁻¹, and nine tenths below 340, in a spectrum that reaches 844. Half is carried by free paths of over 7.8 nm, in modes that hold 0.52% of the heat capacity. Half is carried by phonons that are faster than 3.2 km/s, and half by those that live longer than 2.2 ps. These medians follow whichever modes still carry the heat, so more scattering can raise them.", "By frequency, in steps of 100 cm⁻¹ from zero, the shares of the heat are 72, 14, 3, 2, 2 and 2%, with 5% above 600. By branch, counted from the lowest at each wavevector, the first 6 carry 19, 32, 18, 7, 5 and 2%, and the other 60 together 16%.", "These are the 8 modes with the largest shares of the heat on this mesh of 350 wavevectors, each with its number of equivalent wavevectors, its frequency, speed and lifetime, and their joint share: branch 2 at q = (0, 1/5, 0), ×2, 29 cm⁻¹, 3.9 km/s, 21 ps, 4.6%; branch 2 at q = (0, 0, 1/5), ×2, 27 cm⁻¹, 3.6 km/s, 19 ps, 3.7%; branch 2 at q = (1/7, 1/5, 0), ×4, 39 cm⁻¹, 3.5 km/s, 9.4 ps, 3.2%; branch 3 at q = (0, 0, 1/5), ×2, 42 cm⁻¹, 5.2 km/s, 6.5 ps, 2.7%; branch 3 at q = (0, 1/5, 1/5), ×4, 61 cm⁻¹, 5.4 km/s, 3.3 ps, 2.5%; branch 1 at q = (0, 1/5, 0), ×2, 23 cm⁻¹, 3.2 km/s, 17 ps, 2.4%; branch 3 at q = (1/7, 0, −1/5), ×2, 57 cm⁻¹, 5.6 km/s, 3.9 ps, 2.0%; branch 2 at q = (1/7, 0, 0), ×2, 31 cm⁻¹, 3.6 km/s, 8.1 ps, 1.9%. The modes nearest Γ also stand for the longer waves that the mesh misses, so their shares, and those of the lowest frequencies, depend on the mesh. The four-phonon rates are sampled at random, so the lifetime and share of a mode that is scattered mostly that way can be far off.", "It would be 11% higher without four-phonon scattering, the same with one isotope of each element, and the same by relaxation times, which treat every collision as resisting the flow. Tunnelling between modes gives 43% of it, or 0.91 W/(m K), which is left out of the shares of the heat above. Our own correction for the longest sound waves, which phono3py's mesh samples poorly, gives 9% of the conductivity. In grains of 100 nm, whose walls scatter every phonon, it is 1.93 W/(m K), or 91% as much. Of the heat in those grains, tunnelling aside, half is carried below 68 cm⁻¹ and nine tenths below 404, and the lowest three branches carry 65%. With the bulk crystal's tunnelling, the conductivity within such a grain is 2.00 W/(m K) along a, 1.85 along b and 1.91 along c. Tunnelling isn't calculated again for the mean values without four-phonon scattering, with one isotope of each element and in grains, but is held at 0.91 W/(m K).", "By the fitted force constants, the lowest optical mode at Γ is 72 cm⁻¹, with 50% of its kinetic energy on Ta and 45% on O (23% on O1 and 15% on O2); and the lowest mode of the waves that double the cell, at q = (0, 0, 1/2), is 52 cm⁻¹, moving the atoms mostly along a, with 61% of its kinetic energy on Ta and 30% on O (11% on O1).", "At 600 K its phonons are strongly damped. Heat then also shifts their frequencies, which is left out, and can change the value by a third or more.", "A separate calculation of its harmonic spectrum, by frozen waves, found no imaginary mode at its own wavevectors.", "The remaining notes are on the crystal's structure and ground state.", "Another structure of this formula, one from the Materials Project in space group C2/m, lies 38 meV per atom below the crystal."]}, "run_times": {"this_property": ["Drawing of randomly displaced supercells: 3 s on 4 vCPUs (Intel Xeon).", "r²SCAN single point, 74 runs: from 6 s (66 atoms, 6 k-points) to 25 s (110 atoms, 4 k-points) on 16 vCPUs, summing to 16 min.", "r²SCAN DFPT permittivity and Born charges with their ground state (22 atoms, 45 k-points, further k-points of its own for the field's response): 13 s on 16 vCPUs (AMD EPYC).", "phono3py and FourPhonon, phonon Boltzmann transport with three-phonon scattering and randomly sampled four-phonon processes, after a fit of force constants to given forces (22 atoms, 350 three-phonon q-points): 8.0 min on 16 vCPUs (AMD EPYC).", "Together these used 6.4 vCPU-hours."]}}